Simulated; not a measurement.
{"formula": "Sr3LaTa3O12", "space_group": "R3m", "property": "infrared spectrum", "method": {"name": "r²SCAN, from the harmonic vibrations at Γ and the Born charges", "program": "dft", "known_error": "In our tests of r²SCAN on 200 measured infrared and Raman lines of 41 crystals, half of the frequencies were within 1.6% and nine in ten within 7%, soft ones worst, but no intensity was compared with a measurement."}, "notes": ["By symmetry, the optical modes are 14A1 + 18E, seen in both Raman and infrared spectra; and 4A2, seen in neither.", "Only a few kinds of bond are examined in naming a mode's motion, so it may also stretch others.", "The lines are at their harmonic, transverse frequencies, and a negative one is imaginary. Stability away from Γ wasn't calculated. Intensities are areas, averaged over directions and for a mole of the formula as it's written. A relative one has the largest as 100, and is null where symmetry forbids the line. Brackets give the direction of the field that is absorbed. Only the main shares of the kinetic energy are given.", "The values leave out spin–orbit coupling.", "The remaining notes are on the crystal's structure and ground state.", "In a wide-gap oxide of Ti, V, Nb, Ta, Mo or W, the gap in r²SCAN is typically 0 to 15% below the measured edge of absorption, by our tests.", "With spin–orbit coupling a gap in r²SCAN is usually too narrow, so it needn't be nearer the real one than the gap without."], "caution": "Some of these results are doubtful; see the notes after them.", "structure": {"cell": {"a": 5.638, "c": 27.169}, "sites": [["Sr", "3a", 0, 0, 0], ["Sr", "3a", 0, 0, 0.1495], ["Sr", "3a", 0, 0, 0.5722], ["La", "3a", 0, 0, 0.4277], ["Ta", "3a", 0, 0, 0.2852], ["Ta", "3a", 0, 0, 0.7091], ["Ta", "3a", 0, 0, 0.8616], ["O", "9b", 0.1628, 0.8372, 0.4951], ["O", "9b", 0.1663, 0.8337, 0.9103], ["O", "9b", 0.1666, 0.8334, 0.3261], ["O", "9b", 0.1693, 0.8307, 0.7418]], "relaxed_in": "r²SCAN", "starting_structure": "a calculated one from the Materials Project"}, "values": {"infrared_active_lines": 32, "strongest_line_cm-1": null, "as_calculated_for_the_unstable_structure": {"strongest_line_cm-1": 583, "its_intensity_km_per_mol": 5319, "total_intensity_km_per_mol": 24147, "highest_polar_longitudinal_frequency_cm-1": 895, "lines": [{"frequency_cm-1": -168, "symmetry": "A2", "relative_intensity": null, "raman_active": false, "kinetic_energy": "O 100%"}, {"frequency_cm-1": -72, "symmetry": "E (⊥ c)", "relative_intensity": 4, "raman_active": true, "kinetic_energy": "O 93%"}, {"frequency_cm-1": 19, "symmetry": "E (⊥ c)", "relative_intensity": 39, "raman_active": true, "kinetic_energy": "La 56%, O 30%"}, {"frequency_cm-1": 54, "symmetry": "A2", "relative_intensity": null, "raman_active": false, "kinetic_energy": "O 100%"}, {"frequency_cm-1": 87, "symmetry": "E (⊥ c)", "relative_intensity": 15, "raman_active": true, "kinetic_energy": "O 61%, Ta 24%, Sr 15%"}, {"frequency_cm-1": 105, "symmetry": "E (⊥ c)", "relative_intensity": 2, "raman_active": true, "kinetic_energy": "Sr 67%, Ta 18%"}, {"frequency_cm-1": 112, "symmetry": "A1 (∥ c)", "relative_intensity": 5, "raman_active": true, "kinetic_energy": "Sr 46%, La 27%, Ta 21%"}, {"frequency_cm-1": 115, "symmetry": "A1 (∥ c)", "relative_intensity": 0, "raman_active": true, "kinetic_energy": "Sr 78%"}, {"frequency_cm-1": 118, "symmetry": "E (⊥ c)", "relative_intensity": 5, "raman_active": true, "kinetic_energy": "Sr 90%"}, {"frequency_cm-1": 121, "symmetry": "A1 (∥ c)", "relative_intensity": 0, "raman_active": true, "kinetic_energy": "Sr 73%, Ta 19%"}, {"frequency_cm-1": 131, "symmetry": "E (⊥ c)", "relative_intensity": 26, "raman_active": true, "kinetic_energy": "Sr 52%, O 31%"}, {"frequency_cm-1": 136, "symmetry": "A1 (∥ c)", "relative_intensity": 14, "raman_active": true, "kinetic_energy": "Sr 60%, La 25%"}, {"frequency_cm-1": 159, "symmetry": "A2", "relative_intensity": null, "raman_active": false, "kinetic_energy": "O 100%"}, {"frequency_cm-1": 159, "symmetry": "E (⊥ c)", "relative_intensity": 1, "raman_active": true, "kinetic_energy": "Ta 43%, Sr 34%, O 18%"}, {"frequency_cm-1": 184, "symmetry": "A1 (∥ c)", "relative_intensity": 0, "raman_active": true, "kinetic_energy": "Ta 65%, La 16%"}, {"frequency_cm-1": 205, "symmetry": "E (⊥ c)", "relative_intensity": 89, "raman_active": true, "kinetic_energy": "O 49%, Ta 40%"}, {"frequency_cm-1": 224, "symmetry": "A1 (∥ c)", "relative_intensity": 2, "raman_active": true, "kinetic_energy": "Ta 92%"}, {"frequency_cm-1": 232, "symmetry": "A2", "relative_intensity": null, "raman_active": false, "kinetic_energy": "O 100%"}, {"frequency_cm-1": 247, "symmetry": "E (⊥ c)", "relative_intensity": 0, "raman_active": true, "kinetic_energy": "Ta 54%, O 44%"}, {"frequency_cm-1": 260, "symmetry": "A1 (∥ c)", "relative_intensity": 53, "raman_active": true, "kinetic_energy": "O 69%, Ta 25%"}, {"frequency_cm-1": 263, "symmetry": "E (⊥ c)", "relative_intensity": 1, "raman_active": true, "kinetic_energy": "O 85%"}, {"frequency_cm-1": 286, "symmetry": "E (⊥ c)", "relative_intensity": 2, "raman_active": true, "kinetic_energy": "O 83%"}, {"frequency_cm-1": 297, "symmetry": "E (⊥ c)", "relative_intensity": 0, "raman_active": true, "kinetic_energy": "O 87%"}, {"frequency_cm-1": 394, "symmetry": "E (⊥ c)", "relative_intensity": 0, "raman_active": true, "kinetic_energy": "O 98%"}, {"frequency_cm-1": 424, "symmetry": "E (⊥ c)", "relative_intensity": 0, "raman_active": true, "kinetic_energy": "O 99%"}, {"frequency_cm-1": 424, "symmetry": "A1 (∥ c)", "relative_intensity": 0, "raman_active": true, "kinetic_energy": "O 97%"}, {"frequency_cm-1": 430, "symmetry": "A1 (∥ c)", "relative_intensity": 1, "raman_active": true, "kinetic_energy": "O 94%"}, {"frequency_cm-1": 453, "symmetry": "A1 (∥ c)", "relative_intensity": 0, "raman_active": true, "kinetic_energy": "O 96%"}, {"frequency_cm-1": 583, "symmetry": "E (⊥ c)", "relative_intensity": 100, "raman_active": true, "kinetic_energy": "O 99%", "motion": "stretches Ta–O"}, {"frequency_cm-1": 606, "symmetry": "E (⊥ c)", "relative_intensity": 3, "raman_active": true, "kinetic_energy": "O 98%", "motion": "stretches Ta–O"}, {"frequency_cm-1": 624, "symmetry": "A1 (∥ c)", "relative_intensity": 61, "raman_active": true, "kinetic_energy": "O 97%", "motion": "stretches Ta–O"}, {"frequency_cm-1": 624, "symmetry": "E (⊥ c)", "relative_intensity": 11, "raman_active": true, "kinetic_energy": "O 97%", "motion": "stretches Ta–O"}, {"frequency_cm-1": 670, "symmetry": "E (⊥ c)", "relative_intensity": 16, "raman_active": true, "kinetic_energy": "O 94%", "motion": "stretches Ta–O"}, {"frequency_cm-1": 813, "symmetry": "A1 (∥ c)", "relative_intensity": 0, "raman_active": true, "kinetic_energy": "O 96%", "motion": "stretches Ta–O"}, {"frequency_cm-1": 866, "symmetry": "A1 (∥ c)", "relative_intensity": 0, "raman_active": true, "kinetic_energy": "O 98%", "motion": "stretches Ta–O"}, {"frequency_cm-1": 895, "symmetry": "A1 (∥ c)", "relative_intensity": 0, "raman_active": true, "kinetic_energy": "O 100%", "motion": "stretches Ta–O"}]}}, "ground_state": {"method": "r²SCAN", "program": "dft", "energy_above_hull_meV_per_atom": 33, "magnetic_order": "none"}, "notes_on_the_results": {"notes": ["The second strongest line, at 205 cm⁻¹, is 89% as strong as the strongest, so a small error could make them change places. No line or strength counts as a value, since the structure is unstable.", "The Born charges, as means over directions and each element's atoms, are 2.61 for Sr, 4.77 for La, 6.74 for Ta and −2.73 for O. A line's dipole needn't follow from the mean Born charges, since their principal values run from −5.27 to −1.66 for O.", "An imaginary frequency means that in r²SCAN the crystal would distort along that vibration. Moving the atoms along the vibration at 168i cm⁻¹ would lower the space group to R3."]}, "run_times": {"this_property": ["r²SCAN DFPT Γ-point phonons, permittivity and Born charges with their ground state (19 atoms, 32 k-points, further k-points of its own for the field's response): 2.3 min on 4 vCPUs (Intel Xeon Platinum 8488C)."]}}